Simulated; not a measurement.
{"step": "Mo(NO)* → Mo* + NO*", "face": "Mo(111)", "about": "Part of a network of reactions for the thermal atomic layer deposition of Mo on itself. The slab was cut from the crystal at rev-vdW-DF2's lattice (a = 3.149 Å), and is 9.7 Å thick, with its lowest 50% of atoms held. In rev-vdW-DF2 its surface energy is 8% above that of the lowest face that was tried, (110). In rev-vdW-DF2's tests of this slab with Cl, CO and an adatom, a finer k-mesh than the energies' moved an energy of adsorption by up to 0.03 eV (1.5%), a wider cell (where the site was the same) by 0.010 eV (0.6%), and more held layers by 0.06 eV (3.7%), where the percentages are of those energies' mean size.", "method": "Plane-wave PAW DFT in our DFT code. rev-vdW-DF2 made the structures and vibrations, from starts that learned potentials proposed, and r²SCAN+rVV10, optB88-vdW and RPBE are single points on those structures. optB88-vdW is close kin to rev-vdW-DF2, so their agreement shows little, and RPBE has no dispersion, so it binds large fragments too weakly. A star marks what is adsorbed. Each fragment is alone in its cell on a clean face, where a film that grows is crowded and rough. Energies are electronic, with no zero-point energy unless they say so. The slab is Mo84, with its lowest 42 atoms held, in a cell of 1.20 nm² by 25 Å, with a dipole correction. Its k-mesh is 2×2 shifted for structures and 3×3 shifted for energies, which are extrapolated from a Gaussian smearing of 0.2 eV. Each energy had a search for lower electronic states. rev-vdW-DF2's also tested for a magnet, and the other methods have spin only where it found one. Wavenumbers are with the slab held still, so by the reduced mass the stretch of a bond to one of its atoms is too low, by up to about half where that atom is much the lighter. Reactants and products are each at their lowest found, and apart, from runs that aren't among those timed here. Atoms count as bonded within 1.22 times the sum of their covalent radii plus 0.1 Å, and hollows of different stacking aren't told apart.", "search": "The learned potential PET-MAD began 18 scans and 40 guesses with the bonds half made, and refined the lowest, which it also tried at 24 other places. Another learned potential climbed from 32 copies of the lowest tops. DFT tried 3 of the lowest paths, and a lower one may exist. Moves between sites and conformers are taken to be faster than the step. One calculator jumped between all these structures, which is the likely cause of any warning on its trajectory's energy.", "known_errors": ["Against 15 barriers of small molecules on Ru, Rh, Ir and NiAl, derived from measurements (three are those of functionals that match molecular beams, one of them RPBE), the mean absolute error was 0.41 eV (46% of the mean size) in rev-vdW-DF2, 0.50 (55%) in r²SCAN+rVV10, 0.35 (39%) in optB88-vdW and 0.16 (18%) in RPBE. On average rev-vdW-DF2 put the 7 from the gas 0.56 eV (77%) too low, the 5 splittings on the surface 0.29 eV (31%) too low and the 3 recombinations 0.28 eV (22%) too high. In rev-vdW-DF2, 29 differences between them of over 0.2 eV (0.87 on average) were 58% off, and 86% had the right sign. So rev-vdW-DF2 missed our pass mark (0.2 eV and 25%, with differences under 50% off and 85% right in sign). RPBE met it. Trends between faces are barely tested. No measured case had a halogen, a precursor or a large ligand, or was on Mo or a silicide.", "In all 26 whole reactions that were checked against tabulated enthalpies (of metal halides, carbonyls and RuO₄), all four methods put the way from the gaseous precursor to the film too far uphill, by a mean 1.6 to 1.9 eV a molecule (47% to 57% of the mean size). Their spread doesn't show this error, and how it's shared among the steps is unknown.", "A random 162 steps were searched again on PET-MAD alone, about three times as hard and from another seed. In rev-vdW-DF2 its top was over 0.1 eV lower (about 14% of a typical barrier) in 24, and that much higher in 11. Only 10 of the lower ones were converged saddles that lead to the products, and those were at most 0.5 eV lower.", "As a test of the program alone, VASP made r²SCAN+rVV10 single points on the same structures for 1099 steps of smaller fragments without spin. Its barriers differed from our DFT code's by a mean 0.004 eV (0.6% of their mean size), and by at most 0.03."], "outcome": "On the lowest proposed path DFT couldn't converge this step's saddle, so the barrier is only an estimate, which may be too high or too low. The top is no stationary point: DFT relaxed it with its reacting coordinates held where PET-MAD's path was highest, and with springs on any other bond within the adsorbate that was about to part. ", "reaction_energy_eV": {"rev-vdW-DF2": -0.21, "r²SCAN+rVV10": -0.15, "optB88-vdW": -0.19, "RPBE": -0.04, "range": "0.17 eV, 115% of their mean size (0.06 eV without RPBE)", "signs": "agree"}, "in_rev-vdW-DF2": {"apart": {"Mo(NO)*": "Mo to 7 Mo; N to 2 Mo", "Mo*": "Mo to 7 Mo", "NO*": "N to 4 Mo; O to 1 Mo"}, "at_the_top": {"bonds_to_the_slab_Å": {"Mo1–Mo(s)": [2.42, 2.58, 2.69, 2.84, 2.98, 3.06, 3.08], "N2–Mo(s)": [2.0, 2.05], "O3–Mo(s)": [2.09]}, "own_bonds_Å": {"N2–O3": 1.33}, "bader_charge_e": -1.26, "bader_charges_e": {"Mo1": -0.07, "N2": -0.55, "O3": -0.63}, "work_function_eV": {"clean": 4.27, "with_it": 4.43}, "d_band_centre_of_the_bonded_atoms_when_clean_eV": -0.16, "largest_move_of_a_slab_atom_Å": 0.22, "wavenumbers_cm-1": "100 112 122 204 235 339 381 449 983", "structure_Å": "Mo1 0.00 0.00 0.87; N2 2.02 -2.35 0.98; O3 2.24 -3.48 1.65; Mo(s) 0.10 -0.04 -1.54; Mo(s) 0.88 -2.49 -0.72; Mo(s) 1.82 1.92 -0.67; Mo(s) -2.49 0.45 -0.70; Mo(s) 2.68 -0.64 0.18; Mo(s) -1.65 -1.96 0.05; Mo(s) -0.79 2.33 0.08; Mo(s) 1.84 -4.86 0.13"}}, "run_times": ["a search for a fragment's poses with the learned potential PET-MAD (87 atoms): 438 s on 16 vCPUs (AMD EPYC).", "a search for a step's saddles with the learned potential PET-MAD (87 atoms): 1,317 s on 16 vCPUs (AMD EPYC).", "rev-vdW-DF2 search for a saddle and its ends in our DFT code, with the learned potential PET-MAD choosing the steps, 2 runs (87 atoms): 576 to 2,947 s each on 16 vCPUs (AMD EPYC).", "rev-vdW-DF2 relaxation of a slab in our DFT code (84 atoms): 71 s on 16 vCPUs (Intel Xeon).", "rev-vdW-DF2 single point on a slab in our DFT code, with a search for lower electronic states, 3 runs (84 to 87 atoms): 55 to 929 s each on 16 vCPUs (AMD EPYC, Intel Xeon).", "r²SCAN+rVV10 single point on a slab in our DFT code, with a search for lower electronic states, 2 runs (84 to 87 atoms): 183 to 309 s each on 16 vCPUs (AMD EPYC).", "optB88-vdW single point on a slab in our DFT code, with a search for lower electronic states, 2 runs (84 to 87 atoms): 81 to 137 s each on 16 vCPUs (Intel Xeon).", "RPBE single point on a slab in our DFT code, with a search for lower electronic states, 2 runs (84 to 87 atoms): 168 to 237 s each on 16 vCPUs (Intel Xeon).", "searches for saddles and their ends with a learned potential, and not DFT (87 atoms): 33 s on one shared H100.", "rev-vdW-DF2 force constants of an adsorbate by finite differences in our DFT code (87 atoms): 613 s on 16 vCPUs (AMD EPYC)."]}